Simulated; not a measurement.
{"formula": "V4Rh", "space_group": "C2/m", "property": "relaxed structure and formation energy", "method": {"name": "r²SCAN", "program": "dft", "known_error": "On alloys and other crystals with few anions or none in our tests, it missed measured formation enthalpies by 0.05 eV per atom and volumes by 1.5% on average. Its competing phases and elements may have used any of our builds. Put on one zero, their energies agreed within 0.13 meV per atom in nine of ten, but about one magnetic run in fifty ended in another state."}, "notes": ["A learned potential took the relaxation's first steps, and DFT finished it. No distortion of lower symmetry was looked for, except any that an order of spins or orbitals brings, so the crystal may be unstable against one.", "The hull is built from a list of measured and predicted phases of these elements, in the same method. Most of those were relaxed by a learned potential and then loosely by DFT, which in a few left the potential's cell as it was.", "In our tests the cohesive energies of 22 transition metals missed by 0.4 eV per atom on average, and a compound carries its elements' errors in proportion.", "The states at the Fermi level are averaged over about 0.1 eV.", "A label such as V1 counts that element's sites, in the structure's order.", "The formation energy is relative to bcc V and fcc Rh.", "Our list of phases has no other structure of this formula, so none was compared."], "values": {"formation_energy_eV_per_atom": -0.251, "energy_above_hull_meV_per_atom": 54, "cohesive_energy_eV_per_atom": 5.08, "band_gap_eV": 0.0, "states_at_fermi_level_per_eV_per_atom": 0.69, "unenhanced_sommerfeld_coefficient_mJ_per_K2_per_mol_of_atoms": 1.64, "density_g_per_cm3": 7.7, "volume_Å3_per_atom": 13.23, "magnetic_order": "none", "dimensions_of_bonding": 3, "is_polar": false, "nearest_neighbours_Å": {"V–V": 2.48, "V–Rh": 2.58}, "neighbours": {"V1": "12 V at 2.48 to 3.01 Å and 2 Rh at 2.58 and 3.05 Å", "V2": "10 V at 2.48 to 3.07 Å and 4 Rh (2 at 2.58 and 2 at 2.95 Å)", "Rh": "12 V (6 at 2.58, 4 at 2.95 and 2 at 3.05 Å) and 2 Rh at 2.67 Å"}, "lowest_mixture_of_other_formulas": [{"formula": "V3Rh", "space_group": "Pm-3n", "share_of_atoms": 0.6, "formation_energy_eV_per_atom": -0.365, "structure_is_from": "the Materials Project"}, {"formula": "V7Rh", "space_group": "I4/mmm", "share_of_atoms": 0.4, "formation_energy_eV_per_atom": -0.214, "structure_is_from": "Alexandria"}], "energy_above_that_mixture_meV_per_atom": 54}, "structure": {"cell": {"a": 12.002, "b": 4.157, "c": 2.672, "beta": 97.26}, "sites": [["V", "4i", 0.2049, 0, 0.8039], ["V", "4i", 0.3995, 0, 0.5845], ["Rh", "2a", 0, 0, 0]], "relaxed_in": "r²SCAN", "before_relaxation": {"source": "a calculated one from the Alexandria database", "space_group": "C2/m", "cell": {"a": 12.094, "b": 4.198, "c": 2.679, "beta": 97.46}, "sites": [["V", "4i", 0.205, 0, 0.8054], ["V", "4i", 0.3993, 0, 0.5825], ["Rh", "2a", 0, 0, 0]]}}, "notes_on_the_results": {"notes": ["The relaxed crystal is itself among the listed phases, one from Alexandria.", "No lower state came from starting with parallel or opposed spins."]}, "run_times": {"relaxation_and_ground_state": ["The learned potential PET-OMat, first guess at the structure, which DFT may not use (5 atoms): 8 s on 4 vCPUs (AMD EPYC).", "r²SCAN single point, 16 runs: from 3 s (5 atoms, 480 k-points, light settings) to 73 s (10 atoms, 240 k-points, spin-polarised, light settings) on 4 vCPUs, summing to 6.9 min.", "r²SCAN relaxation, 2 runs (5 atoms): 13 s (594 k-points, 6 steps) and 33 s (1,296 k-points, 5 steps) on 4 vCPUs (Intel Xeon 6975P-C).", "r²SCAN single point with band energies (5 atoms, 720 k-points, bands at 826 k-points): 1.8 min on 4 vCPUs (AMD EPYC 7R43).", "Together these used 38 vCPU-minutes."]}}